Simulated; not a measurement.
{"formula": "Sr2Au3", "space_group": "Cmcm", "property": "orbital make-up of the electronic states", "method": {"name": "r²SCAN, with Löwdin's projections of the states", "program": "our DFT code", "known_error": "In our tests on 61 crystals, our DFT code and VASP agreed within 0.05 eV on a centre and 1 point on a share nine times in ten, but another choice of orbitals often changes a share by 10 to 60% of itself, and typically moves a centre by 0.1 eV, or by 0.3 for an early metal's d and 0.7 for a metal's p."}, "notes": ["Our DFT code projects the states on free atoms' orbitals, made orthogonal by Löwdin's method, and our own script averages over energy, so counts and shares are approximate.", "A shell's centre is the mean energy of the middle 80% of its filled states, over all its element's atoms, and its marks are the means around their 10% and 90% points. Its count includes its share of the bonds, so a formally empty shell has one too.", "Energies are from the Fermi level, and states are counted down to −12 eV. A shell may have gaps between its marks, so its centre is a mean and needn't be a level. Weight in a distant band can pull a mark far out, and the centre too.", "Densities of states are of both spins, and are converged to about 5%, except beside narrow peaks and in dips. Those at the Fermi level are averaged over about 0.1 eV, so beside a steep edge they take in its tail.", "The empty d shell of Sr is projected on for the shares, and not for the counts.", "The d shell of Sr is wide enough to take in part of the neighbours' states, so its weight at the Fermi level can be too high.", "These states are calculated without spin–orbit coupling, which would split Au 5d."], "caution": "Some of these results are doubtful; see the notes after them.", "structure": {"cell": {"a": 4.102, "b": 28.784, "c": 4.636}, "sites": [["Sr", "4c", 0, 0.0703, 0.25], ["Sr", "4c", 0, 0.7962, 0.25], ["Au", "4c", 0, 0.3803, 0.25], ["Au", "4c", 0, 0.4751, 0.25], ["Au", "4c", 0, 0.679, 0.25]], "relaxed_in": "r²SCAN", "starting_structure": "a calculated one from the Alexandria database"}, "values": {"filled_shells": {"Au 5d": {"electrons_per_atom": 9.8, "centre_eV": -4.51, "lower_mark_eV": -5.6, "upper_mark_eV": -3.4}}, "states_at_the_fermi_level_per_eV_per_atom": 0.37, "mean_states_per_eV_per_atom_in_ranges_from_the_fermi_level": {"−1.5 to 0 eV": 0.28, "−0.3 to 0 eV": 0.42, "0 to 0.3 eV": 0.41, "0 to 1.5 eV": 0.57}, "shares_at_the_fermi_level_percent": {"Sr 4d": 45, "Au 5d": 7, "the rest": 48}, "states_at_the_fermi_level_per_eV_per_atom_of_its_element": {"Sr 4d": 0.42, "Au 5d": 0.043}}, "ground_state": {"method": "r²SCAN", "program": "our DFT code", "energy_above_hull_meV_per_atom": 10, "magnetic_order": "none"}, "notes_on_the_results": {"notes": ["Within 1.5 eV of the Fermi level the density of states, per eV and atom and averaged over about 0.1 eV, is highest (0.70) at +0.85 eV. Within 1.5 eV of the Fermi level it is lowest (0.17) at −1.05 eV.", "The rest of the states lies in shells that aren't named, such as most elements' outer s, or in no orbital, as between the atoms. At the Fermi level it is so large that the named shells are a poor description. Most metals' empty p shells aren't projected on, so their neighbours' counts and shares take in part of that weight."]}, "run_times": {"this_property": ["Our DFT code, r²SCAN single point with density of states, 2 runs (10 atoms, 648 k-points, 3,584-point k-mesh for the density of states): 84 to 85 s each on 16 vCPUs (AMD EPYC).", "Of these, the runs added for the analysis of the shells (methods run: r²SCAN) used 23 vCPU-minutes.", "Of these, the runs added for the analysis of the Fermi level (methods run: r²SCAN) used 22 vCPU-minutes.", "A calculation may also rest on runs that weren't added for it."]}}